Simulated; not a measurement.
{"formula": "Pd6AlSn", "space_group": "P4/mmm", "property": "Bader charges", "method": {"name": "r²SCAN, with Bader's analysis of the density", "program": "our DFT code", "known_error": "In our tests on over 100 crystals, our DFT code's and VASP's mean charges of an element differed by 0.01 e in the median, and by about 0.3 e at most, in perchlorates, where our DFT code's match a calculation with all the electrons."}, "notes": ["Sites are numbered by element in the order of the structure's list, and are given only where an element's atoms differ by 0.05 e or more.", "A Bader charge is not an oxidation state: in a salt it's usually smaller, and in an alloy it also counts how the atoms share the space.", "Our own script averages the atoms' charges, and gives any maximum of the density on a bond between two like atoms of a non-metal or metalloid to those atoms.", "Electrons between the atoms, as in an electride, count as an atom's unless the density has a maximum there.", "The values leave out spin–orbit coupling."], "values": {"mean_charges_e": {"Pd": -0.44, "Al": 1.74, "Sn": 0.87}, "charges_of_unlike_sites_e": {"Pd1": -0.46, "Pd2": -0.32, "Pd3": -0.46}, "mean_basin_volumes_Å3": {"Pd": 16.6, "Al": 7.4, "Sn": 15.4}}, "structure": {"cell": {"a": 3.951, "c": 7.827}, "sites": [["Pd", "1a", 0, 0, 0], ["Pd", "1b", 0, 0, 0.5], ["Pd", "4i", 0, 0.5, 0.2398], ["Al", "1c", 0.5, 0.5, 0], ["Sn", "1d", 0.5, 0.5, 0.5]], "relaxed_in": "r²SCAN", "starting_structure": "a calculated one from the Alexandria database"}, "ground_state": {"method": "r²SCAN", "program": "our DFT code", "energy_above_hull_meV_per_atom": 32, "magnetic_order": "none"}, "run_times": {"this_property": ["Our DFT code, r²SCAN single point with Bader charges (8 atoms, 810 k-points): 24 s on 4 vCPUs (AMD EPYC)."]}}